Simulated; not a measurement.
{"formula": "Ga4SnSe7", "space_group": "Pc", "property": "an insulator's gap by GW with its levels iterated, and r²SCAN's screening held", "method": {"name": "evGW₀, starting from the crystal as relaxed in r²SCAN+rVV10", "program": "VASP 6.6.1; our DFT code", "as_run": ["evGW₀, by VASP on top of our DFT code's G₀W₀, on the structure that r²SCAN+rVV10 relaxed in our DFT code, without spin–orbit coupling or phonons. The levels in G are iterated, while the orbitals and the screening stay r²SCAN's."], "by_quantity": ["band gap, least direct gap: evGW₀"], "in_general": "The quasiparticle levels are put back into the Green's function until they reproduce themselves, while the orbitals and the screening stay r²SCAN's. That suits s and p semiconductors, and fails where r²SCAN's bands are poor. Spin–orbit coupling and phonons are left out. On nine simple solids it missed measured gaps, with phonons' effect removed, by 0.1 eV on average and 0.4 at worst. Our DFT code calculates the first step and VASP the further cycles. Our own scripts extrapolate the first step in plane waves and k-points, add the cycles' change, and interpolate onto denser bands."}, "notes": ["evGW₀, by VASP on top of our DFT code's G₀W₀, on the structure that r²SCAN+rVV10 relaxed in our DFT code, without spin–orbit coupling or phonons. The levels in G are iterated, while the orbitals and the screening stay r²SCAN's.", "Convergence: the first step is our DFT code's, extrapolated in its k-mesh and basis, with a remainder that is fitted to higher cutoffs in small cells. What the cycles add to it is VASP's, on 2 k-points with the screening cut off at 100 eV. The numerical error is about ±0.12 eV, its largest part from the cycles' k-mesh."], "values": {"band_gap_by_evGW₀_in_eV": 3.15, "least_direct_gap_by_evGW₀_in_eV": 3.22}, "structure": {"cell": {"a": 7.592, "b": 6.676, "c": 13.044, "beta": 106.78}, "sites": [["Ga", "2a", 0, 0.0614, 0], ["Ga", "2a", 0.2489, 0.4238, 0.5076], ["Ga", "2a", 0.3726, 0.2476, 0.2429], ["Ga", "2a", 0.5031, 0.073, 0.0028], ["Sn", "2a", 0.847, 0.3685, 0.1936], ["Se", "2a", 0.0909, 0.0583, 0.194], ["Se", "2a", 0.2115, 0.2444, 0.9232], ["Se", "2a", 0.3727, 0.413, 0.695], ["Se", "2a", 0.487, 0.2683, 0.4393], ["Se", "2a", 0.6096, 0.0537, 0.1965], ["Se", "2a", 0.7293, 0.2676, 0.9535], ["Se", "2a", 0.9539, 0.2745, 0.4344]], "relaxed_in": "r²SCAN+rVV10", "starting_structure": "a measured one from the Crystallography Open Database"}, "notes_on_the_results": {"notes": ["Band gap by evGW₀: 3.15 eV, indirect, from the zone-boundary point k = (0.5, 0, 0) to Γ. The least direct gap is 3.22 eV, at Γ. Here k is in the reciprocal axes of the conventional cell.", "Between the two edge states r²SCAN gives a gap of 2.16 eV, one step of GW from it gives 3.00 and evGW₀ gives 3.15.", "One step keeps only the share Z of the correction, 0.77 at the top and 0.80 at the bottom, and iterating the levels restores part of the rest.", "Spin–orbit coupling narrows r²SCAN's gap by 0.02 eV, which isn't included."], "on_the_method": {"caveats": ["The numerical error is about ±0.12 eV, its largest part from the cycles' k-mesh."], "uncertainty_of_the_calculation": {"band gap": "0.12 eV"}}}, "run_times": {"this_calculation": ["Our DFT code, G₀W₀@r²SCAN quasiparticle energies with their ground state, 2 runs (24 atoms): 43 s (4 k-points, 1,615 bands, 100 eV screening cutoff) and 50 s (2 k-points, 1,764 bands, 105 eV screening cutoff) on 16 vCPUs.", "Our DFT code, G₀W₀@r²SCAN quasiparticle energies with their ground state, 3 runs (24 atoms): from 1.7 min (12 k-points, 1,615 bands, 100 eV screening cutoff) to 5.7 min (2 k-points, 6,243 bands, 260 eV screening cutoff) on 60 vCPUs, summing to 10 min.", "Our DFT code, G₀W₀@r²SCAN quasiparticle energies with their ground state (24 atoms, 2 k-points, 1,615 bands, 100 eV screening cutoff): 38 s on 4 vCPUs (AMD EPYC).", "Our DFT code, r²SCAN+rVV10 single point with band energies (24 atoms, 18 k-points, bands at 5 k-points): 11 s on 16 vCPUs (AMD EPYC).", "Our DFT code, r²SCAN single point (24 atoms, 18 k-points): 22 s on 4 vCPUs (AMD EPYC).", "Our DFT code, r²SCAN single point (24 atoms, 72 k-points): 27 s on 16 vCPUs (AMD EPYC).", "Our DFT code, r²SCAN single point with band energies, 2 runs (24 atoms, 18 k-points): 24 s (bands at 21 k-points) and 36 s (bands at 68 k-points) on 16 vCPUs (AMD EPYC).", "Our DFT code, r²SCAN single point with band energies (24 atoms, 18 k-points, bands at 1 k-point): 20 s on 4 vCPUs (AMD EPYC).", "Our DFT code, r²SCAN+SOC single point with band energies (24 atoms, 18 k-points, with a search for the band edges over many further k-points): 60 s on 16 vCPUs (AMD EPYC)."]}}